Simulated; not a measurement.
{"material": "amorphous Si₄₉Al₂₆Ba₂₅ oxide", "nominal_atomic_percent": {"Al": 9.92, "Ba": 9.54, "O": 61.83, "Si": 18.7}, "how_its_cells_were_made": "The learned potential PET-MAD-S 1.6 cooled 6 melts of about 101 atoms (starting temperature 4000 to 4300 K) at 88 to 96 K/ps, with its pressure corrected to DFT's, to 45% of their starting temperature, and then to 300 K in a few ps. VASP, in r²SCAN+rVV10 without spin, then relaxed each glass's atoms and volume at 0 K. Springs kept the hot anions from pairing. So fast a quench leaves more disorder than a real glass has, and the composition may really crystallise or unmix.", "cell": "Number 5 of 6. One cell's values scatter about the glass's.", "atoms_in_the_cell": {"Al": 10, "Ba": 9, "O": 62, "Si": 19}, "structure": {"method": "A learned potential's quench, last relaxed in r²SCAN+rVV10 by our DFT code.", "cubic_cell_side_angstrom": 11.5, "positions_angstrom": {"Al": [[10.06, 9.02, 5.66], [7.38, 8.41, 4.23], [11.26, 0.03, 7.23], [4.95, 3.47, 2.6], [5.41, 5.96, 4.2], [6.4, 3.99, 9.6], [4.71, 0.1, 9.91], [10.47, 2.71, 5.85], [8.64, 9.08, 0.09], [3.67, 0.69, 4.53]], "Ba": [[3.87, 8.67, 6.02], [1.7, 1.47, 0.36], [5.22, 10.15, 1.58], [3.59, 5.77, 0.1], [0.96, 8.97, 11.19], [8.94, 0.37, 1.88], [7.41, 9.71, 7.92], [8.57, 5.71, 6.95], [7.88, 5.01, 1.39]], "O": [[5.58, 7.58, 10.52], [5.07, 3.36, 10.52], [5.82, 7.63, 4.32], [9.56, 9.61, 10.17], [10.87, 3.71, 4.02], [9.39, 3.04, 1.88], [2.33, 10.0, 1.69], [8.03, 1.02, 7.59], [11.21, 11.21, 8.95], [9.93, 8.86, 1.32], [3.63, 1.05, 6.23], [7.61, 0.74, 5.0], [10.86, 1.93, 7.46], [6.34, 0.46, 9.41], [2.24, 1.35, 3.71], [0.34, 4.35, 8.61], [0.6, 10.81, 3.59], [11.0, 4.42, 6.24], [10.92, 5.17, 11.08], [1.81, 3.94, 5.07], [7.67, 2.84, 9.52], [0.38, 4.19, 1.75], [7.22, 10.08, 3.62], [0.04, 8.09, 6.0], [6.3, 5.06, 5.47], [1.23, 6.68, 0.94], [3.04, 7.86, 10.08], [0.04, 2.53, 10.06], [3.75, 3.16, 1.3], [11.29, 1.34, 5.08], [10.96, 11.39, 0.08], [1.88, 4.16, 10.88], [5.58, 5.12, 2.65], [10.1, 10.53, 6.41], [4.92, 8.77, 8.24], [8.48, 8.28, 5.64], [3.71, 5.75, 4.62], [3.21, 10.45, 4.19], [1.73, 8.42, 3.84], [4.55, 9.98, 10.55], [10.57, 8.28, 3.78], [5.29, 0.46, 3.81], [4.46, 0.97, 11.47], [0.01, 1.66, 2.51], [8.91, 0.64, 10.03], [1.48, 11.32, 6.95], [5.93, 10.29, 5.87], [7.67, 7.24, 8.75], [8.24, 7.47, 2.97], [6.18, 4.62, 8.01], [7.53, 10.26, 0.64], [10.3, 6.28, 1.93], [6.22, 2.54, 6.4], [6.89, 5.36, 10.54], [4.04, 4.05, 6.56], [8.75, 2.93, 5.87], [8.04, 7.45, 11.4], [0.55, 6.11, 4.29], [1.88, 2.22, 7.99], [4.2, 3.15, 4.13], [6.12, 2.61, 1.48], [3.42, 0.35, 8.81]], "Si": [[4.45, 8.55, 9.75], [7.64, 1.82, 6.22], [9.73, 7.74, 2.43], [10.19, 11.13, 10.19], [0.45, 4.19, 10.25], [0.71, 0.93, 3.84], [6.44, 11.14, 4.63], [0.06, 5.65, 1.05], [7.71, 1.29, 9.18], [0.46, 7.69, 4.5], [4.92, 2.48, 0.35], [10.84, 3.17, 2.47], [5.66, 4.05, 6.6], [0.39, 4.65, 4.93], [1.99, 9.96, 3.24], [7.08, 6.94, 10.2], [0.42, 2.7, 8.43], [2.64, 0.83, 7.47], [3.4, 4.22, 5.07]]}}, "density": {"method": "The volume that VASP's r²SCAN+rVV10 gave after the learned potential's quench.", "known_error": "It was 4% from the measured density (root mean square) in 45 oxide glasses and dense films.", "g_per_cm3": 3.31}, "thermal_conductivity": {"method": "Calculated by the harmonic theory of Allen and Feldman, in r²SCAN+rVV10 without spin, by our plane-wave PAW DFT code. That relaxed the cell's atoms again at its volume, to 0.003 eV/Å, and found its force constants by perturbation theory, at 500 eV and Γ. They were interpolated to 4×4×4 wavevectors, with the long-ranged forces of the Born charges. A mode's diffusivity sums its couplings to the others by the heat flux, and we gave that sum's delta function a Gaussian's standard deviation of 1.3 meV, which is four spacings of the lower half of the modes. The modes have Bose–Einstein statistics, and the structure is frozen at every temperature. Anharmonicity, the long free paths of sound waves, any electrons' heat and a film's interfaces are left out.", "known_error": "It usually reads low, and it failed its check on films. For about 55 bulk oxide glasses at room temperature, it gave a median 0.8 of the measured value, and 0.65 to 1.1 for eight in ten. About a quarter of those were measured as diffusivities, which we multiplied by our own heat capacities. For 19 oxide and nitride films the median was 0.8 too, but that range was 0.5 to 1.6, and it predicted the changes between one laboratory's films no better than assuming none. In–Zn and In–Ga–Zn oxides read 0.45 to 0.75, and no oxide of Hf or Zr could be checked. Other temperatures are nearly unchecked, and the cold values can be much lower still, as Si₃N₄'s was at 100 K.", "cautions": ["Some of these results are doubtful; see the notes after them."], "at_300_k_w_per_m_k": 0.678, "along_x_y_and_z_at_300_k_w_per_m_k": [0.625, 0.713, 0.697], "by_temperature_w_per_m_k": {"100 K": 0.359, "150 K": 0.483, "200 K": 0.57, "250 K": 0.632, "300 K": 0.678, "400 K": 0.741, "500 K": 0.78, "600 K": 0.805}, "notes_on_the_results": {"cautions": ["In this cell, some interpolated modes away from Γ are imaginary, and are left out."]}}, "dielectric_response": {"method": "Perturbation theory in r²SCAN+rVV10 by our DFT code, on a shifted 2×2×2 mesh, with the ions' part from the harmonic modes at Γ. One soft mode can dominate that part in a cell.", "known_error": "These weren't themselves checked against measurements. In 356 oxide cells both constants were a median 2% above those of a method in VASP, whose static constant erred by about 25% against measured oxides. That one was 1.6 to 1.8 times too high for five of nine films with much La or Zr, and only 0.4 to 0.6 of the four highest measured constants, those of Nb₂O₅, SrTa₂O₆, LaLuO₃ and a bismuth borate.", "electronic_dielectric_constant": 2.53, "static_dielectric_constant": 9.54, "mean_born_charges_e": {"Al": 2.61, "Ba": 2.6, "O": -1.73, "Si": 3.04}}, "run_times": ["r²SCAN+rVV10 relaxation, perturbation theory with a field and Allen–Feldman sums in our DFT code (100 atoms): 451 s on 16 vCPUs (AMD EPYC)."]}